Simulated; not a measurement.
{"formula": "Au2HfIn", "space_group": "Fm-3m", "property": "surface energy and work function", "of": {"face": "(1 1 1)", "termination": "half a plane of In, with Au at 0.97 Å beneath it as cut"}, "method": {"name": "r²SCAN on a slab", "program": "dft", "known_error": "In our r²SCAN tests, work functions were 0.2 eV too low on average and up to 0.7 (37 faces of 16 crystals), and five elements' mean surface energies within 21% of measurement; compounds' are untested."}, "notes": ["The surface stress is rough: in our test on one face of a metal, it went from 0.8 to 1.9 N/m with the mesh and the thickness.", "The cut leaves half of one plane on each side, and a face that ends in a whole plane can have very different values.", "The cut breaks 20.4 Au–In (2.92 Å), 15.3 Au–Au (3.37 Å), 15.3 Hf–In (3.37 Å) and 10.2 Au–Hf (2.92 Å) bonds per nm², for the two new faces together.", "The slab is bare and stoichiometric. A learned potential (PET-OMat) chose its cut and starting positions, from which r²SCAN relaxed it. A reconstruction may have been missed, and no other thickness was tried.", "The values leave out spin–orbit coupling."], "caution": "Some of these results are doubtful; see the notes after them.", "values": {"surface_energy_J_per_m2": 0.94, "work_function_eV": 4.66, "tensile_surface_stress_averaged_over_directions_N_per_m": 2.5, "outer_atoms_move_out_from_slab_middle_A": {"In": -0.28}}, "structure": {"cell": {"a": 6.736}, "sites": [["Au", "8c", 0.25, 0.25, 0.25], ["Hf", "4a", 0, 0, 0], ["In", "4b", 0.5, 0.5, 0.5]], "relaxed_in": "r²SCAN", "starting_structure": "a calculated one from the Materials Project", "slab": {"atoms": 32, "thickness_A": 15.6, "surface_cell": {"a": 4.76, "b": 8.25, "gamma": 90.0}}}, "ground_state": {"method": "r²SCAN", "program": "dft", "energy_above_hull_meV_per_atom": 66, "magnetic_order": "none"}, "notes_on_the_results": {"notes": ["Relaxing moves Au atoms by up to 1.6 Å, so the values are of a face that has rearranged, and may no longer end as it was cut.", "Another cut of this face gives 1.01 J/m², as the mean of its two sides."]}, "run_times": {"this_property": ["The learned potential PET-OMat, first guess at the structure, which DFT may not use (4 atoms): 9 s on 4 vCPUs (AMD EPYC).", "The learned potential PET-OMat, screening and relaxations of candidate slabs, 3 runs (at most 112 atoms): from 28 s (1 face) to 57 s (8 faces) on 16 vCPUs, summing to 2.0 min.", "r²SCAN relaxation in a fixed cell, 4 runs (cell with vacuum): from 25 s (16 atoms, 64 k-points, 4 steps) to 1.9 min (40 atoms, 32 k-points, 5 steps) on 16 vCPUs (AMD EPYC), summing to 4.4 min.", "r²SCAN single point, 6 runs: from 21 s (16 atoms, 144 k-points, cell with vacuum) to 76 s (28 atoms, 108 k-points, cell with vacuum) on 16 vCPUs (AMD EPYC), summing to 4.9 min.", "r²SCAN single point, 2 runs (4 atoms): 34 s (2,448 k-points) and 74 s (3,024 k-points) on 4 vCPUs (AMD EPYC).", "Together these used 3.1 vCPU-hours.", "These runs were for 4 cuts of its faces together."]}}